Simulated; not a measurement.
{"formula": "Y3Cu3Ga", "space_group": "C2/m", "property": "electric field gradients and quadrupole couplings", "method": {"name": "r²SCAN", "program": "dft", "known_error": "In our tests on 74 crystals, 83 quadrupole couplings of various elements lay typically 10% from the measured ones, and within 25% four times in five, though small ones can be far off."}, "notes": ["The gradients are for atoms at rest. Vzz is the tensor's principal value of largest size. A coupling is the size of eQVzz/h, for the isotope's tabulated quadrupole moment Q (Stone, IAEA, INDC(NDS)-0833, 2021). A site's number counts its element's sites in the structure's order."], "caution": "Some of these results are doubtful; see the notes after them.", "values": {"sites": {"Y1": {"Vzz_1e21_V_per_m2": 4.51, "asymmetry": 0.27}, "Y2": {"Vzz_1e21_V_per_m2": 5.08, "asymmetry": 0.05}, "Y3": {"Vzz_1e21_V_per_m2": 5.19, "asymmetry": 0.44}, "Cu1": {"Vzz_1e21_V_per_m2": 3.77, "asymmetry": 0.11, "Vzz_axis": "at 84° to its shortest bond (to Ga)", "isotope": "63Cu", "quadrupole_coupling_size_MHz": 20.1, "highest_NQR_line_MHz": 10.1}, "Cu2": {"Vzz_1e21_V_per_m2": -4.39, "asymmetry": 0.25, "Vzz_axis": "at 37° to its shortest bond (to Cu)", "isotope": "63Cu", "quadrupole_coupling_size_MHz": 23.4, "highest_NQR_line_MHz": 11.8}, "Cu3": {"Vzz_1e21_V_per_m2": -4.88, "asymmetry": 0.27, "Vzz_axis": "at 39° to its shortest bond (to Cu)", "isotope": "63Cu", "quadrupole_coupling_size_MHz": 25.9, "highest_NQR_line_MHz": 13.1}, "Ga": {"Vzz_1e21_V_per_m2": 5.21, "asymmetry": 0.36, "isotope": "69Ga", "quadrupole_coupling_size_MHz": 21.6, "highest_NQR_line_MHz": 11.0}}}, "structure": {"cell": {"a": 10.172, "b": 4.162, "c": 14.492, "beta": 109.51}, "sites": [["Y", "4i", 0.0409, 0, 0.3919], ["Y", "4i", 0.1039, 0, 0.921], ["Y", "4i", 0.2533, 0, 0.2328], ["Cu", "4i", 0.368, 0, 0.4574], ["Cu", "4i", 0.3983, 0, 0.9224], ["Cu", "4i", 0.4555, 0, 0.7668], ["Ga", "4i", 0.2527, 0, 0.6072]], "relaxed_in": "r²SCAN", "starting_structure": "a calculated one from the Alexandria database"}, "ground_state": {"method": "r²SCAN", "program": "dft", "energy_above_hull_meV_per_atom": 45, "magnetic_order": "none"}, "notes_on_the_results": {"notes": ["By Löwdin's projections, Cu1's d orbitals hold 9.67 electrons, and dxy + dx²−y² − (dxz + dyz)/2 − dz² is −0.01, with z along the axis of Vzz; Cu2's d orbitals hold 9.71 electrons, and dxy + dx²−y² − (dxz + dyz)/2 − dz² is −0.01, with z along the axis of Vzz; Cu3's d orbitals hold 9.69 electrons, and dxy + dx²−y² − (dxz + dyz)/2 − dz² is 0.00, with z along the axis of Vzz. These counts move charge from anions to cations, so they compare only between sites with like neighbours, and to about 0.03 electron. A positive imbalance makes Vzz more positive, but uneven p orbitals, which aren't counted, often outweigh it.", "At Y1, Y2, Y3 and Ga, a coarser mesh of k-points may change the gradient by up to a quarter, or by 0.04 × 10²¹ V/m² where it is small."]}, "run_times": {"this_property": ["r²SCAN single point with electric field gradients, 2 runs (14 atoms): 28 s (800 k-points) and 49 s (400 k-points) on 16 vCPUs.", "r²SCAN single point (14 atoms, 400 k-points): 63 s on 16 vCPUs (Intel Xeon).", "Together these used 37 vCPU-minutes."]}}